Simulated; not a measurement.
{"formula": "C10H13N2O7Re", "space_group": "P-1", "property": "effective masses", "method": {"name": "r²SCAN+rVV10 without spin–orbit coupling or phonons, as the bare bands' conductivity masses, averaged over each edge's carriers at 300 K", "program": "The DFT code and BoltzTraP2 26.3.1"}, "notes": ["A carrier's mass is the harmonic mean over directions.", "The distance to the next band is the least at one k-point, among the states within 0.1 eV of the edge.", "A density-of-states mass gives the effective density of states at 300 K, and can lie under the conductivity mass where a band isn't parabolic.", "Spin–orbit coupling on its heavy atoms can change the masses markedly.", "Values are capped at 50 mₑ. A heavier mass is only rough, and the interpolation's noise can make it far too light.", "Coordinates of k are in the reciprocal axes of the conventional cell.", "The remaining notes are on the crystal's structure and ground state.", "In a crystal of molecules, the gap in r²SCAN+rVV10 was typically 35 to 45% narrower than by G₀W₀ in our tests."], "caution": "The crystal's structure or ground state is in some doubt; see the notes after the results.", "values": {"electron_mass_mₑ": 13, "electron_masses_by_direction_mₑ": {"at 6° from b": 6.5, "at 19° from a": 21, "at 20° from the normal to the ab plane": 31}, "electron_density_of_states_mass_mₑ": 8.8, "effective_density_of_conduction_states_at_300_K_per_cm3": 6.5e+20, "conduction_bottom_at": "Γ", "distance_to_the_next_conduction_band_eV": 0.05, "hole_mass_mₑ": 13, "hole_masses_by_direction_mₑ": {"at 5° from a": 5.2, "at 5° from the normal to the ab plane": 28, "normal to the ac plane": "over 50"}, "hole_density_of_states_mass_mₑ": 11, "effective_density_of_valence_states_at_300_K_per_cm3": 8.6e+20, "valence_top_at": "zone-boundary point k = (0.5, 0.5, 0)", "distance_to_the_next_valence_band_eV": 0.0}, "structure": {"cell": {"a": 6.664, "b": 8.412, "c": 11.411, "alpha": 86.71, "beta": 78.27, "gamma": 84.77}, "sites": [["N", "2i", 0.1257, 0.1182, 0.0871], ["N", "2i", 0.2453, 0.1726, 0.2949], ["H", "2i", -0.0229, 0.1474, 0.0789], ["H", "2i", 0.1209, 0.3623, 0.1221], ["H", "2i", 0.1413, 0.4336, 0.4543], ["H", "2i", 0.129, 0.2575, 0.3237], ["H", "2i", 0.1956, 0.0534, 0.0137], ["H", "2i", 0.2707, 0.3896, 0.7742], ["H", "2i", 0.231, 0.6896, 0.7608], ["H", "2i", 0.3224, 0.2953, 0.0043], ["H", "2i", 0.3289, 0.1521, 0.3605], ["H", "2i", 0.3486, 0.4779, 0.2246], ["H", "2i", 0.4743, 0.3901, 0.6472], ["H", "2i", 0.4347, 0.688, 0.6363], ["H", "2i", 0.4473, 0.5744, 0.8943], ["Re", "2i", 0.1418, 0.9497, 0.2423], ["C", "2i", 0.1416, 0.0276, 0.6844], ["C", "2i", 0.0948, 0.7674, 0.1632], ["C", "2i", 0.1793, 0.4643, 0.6121], ["C", "2i", 0.1828, 0.8271, 0.3817], ["C", "2i", 0.233, 0.2626, 0.0923], ["C", "2i", 0.333, 0.4553, 0.6913], ["C", "2i", 0.3748, 0.6239, 0.7202], ["C", "2i", 0.3768, 0.2331, 0.1824], ["C", "2i", 0.4701, 0.9076, 0.8631], ["C", "2i", 0.4741, 0.3867, 0.1952], ["O", "2i", 0.0028, 0.5272, 0.6425], ["O", "2i", 0.0692, 0.6597, 0.1103], ["O", "2i", 0.2463, 0.4047, 0.5062], ["O", "2i", 0.2009, 0.7586, 0.4708], ["O", "2i", 0.3137, 0.0146, 0.637], ["O", "2i", 0.2955, 0.8833, 0.9187], ["O", "2i", 0.4592, 0.9546, 0.1545]], "relaxed_in": "r²SCAN+rVV10", "starting_structure": "a measured one from the Crystallography Open Database"}, "ground_state": {"method": "r²SCAN+rVV10", "program": "dft", "energy_above_hull_meV_per_atom": 136, "magnetic_order": "none"}, "notes_on_the_results": {"notes": ["Holes, whose edge lies at the zone-boundary point k = (0.5, 0.5, 0): 5.16 mₑ at 5° from a, 27.7 at 5° from the normal to the ab plane and 1300 normal to the ac plane, with a harmonic mean of 13.0. Their density-of-states mass, with all bands and valleys, is 10.5 mₑ. At the edge's own wavevector, the next band lies 0.06 eV lower. Among the states within 0.1 eV of the edge, that vertical distance falls to zero.", "The remaining notes are on the crystal's structure and ground state.", "The crystal's relaxation moved far from the starting structure.", "Its volume ends 7% smaller than in the measured structure from which it began. The calculation leaves out thermal and zero-point expansion."], "on_the_method": {"known_error": "We have no test on crystals of molecules or on bands as narrow as its electrons' and holes', whose masses depend strongly on the functional, and whose real carriers often hop as small polarons."}}, "run_times": {"this_property": ["r²SCAN+rVV10 single point with band energies, 5 runs (66 atoms, 18 k-points): from 25 s (bands at 50 k-points) to 2.7 min (bands at 320 k-points) on 16 vCPUs, summing to 6.8 min.", "BoltzTraP2, band interpolation and Boltzmann transport (66 atoms, 12 bands, 353 irreducible k-points): 6 s on 4 vCPUs (AMD EPYC).", "Together these used 1.8 vCPU-hours."]}}